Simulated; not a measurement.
{"formula": "SrRuGa", "space_group": "P4/nmm", "property": "optical response and colour of a metal", "method": {"name": "r²SCAN", "program": "dft", "known_error": "In our tests on 21 metals, its reflectance near 633 nm missed the measured one by 4 percentage points in the median, but by 19 to 28 in copper, TiN and AuAl₂, and in an earlier test by 38 in VN."}, "notes": ["The spectrum is that of independent particles, without local fields or spin–orbit coupling. The free electrons' damping isn't calculated, but taken as 0.1 eV. The transitions between bands are smeared by 0.1 eV, and their lifetimes, which would smooth peaks and dips, are left out.", "A reflectance is a flat surface's at normal incidence, and the colour is that of its mirror reflection in daylight. They and ε are means over polarisations. The film is free-standing and has that mean ε, and the sunlight is AM1.5G. The sphere is far smaller than the wavelength, and a value for a range is a mean over photon energy.", "The lowest plasmon is taken as the first energy at which ε₁ rises through zero with an ε₂ under 2, or under 5 if that zero is sharp. The strongest peak of energy loss can lie far higher. Over 8 eV ε₁ often grazes zero, so the plasmon can be many eV wide, and another zero could have counted. Its energy hasn't been tested against measurement."], "values": {"unscreened_plasma_energy_of_free_electrons_eV": 3.15, "least_unscreened_plasma_energy_over_polarisations_eV": 2.39, "polarisation_of_plasmon_and_onset": "across c", "lowest_plasmon_eV": 11.82, "interband_onset_eV": 0.32, "reflectance_percent": {"450 nm": 44, "550 nm": 42, "633 nm": 44, "650 nm": 44}, "permittivity_at_633_nm": {"ε1": 5.6, "ε2": 15}, "interband_ε2": {"0.5 eV": 5.1, "0.75 eV": 5.6, "1 eV": 8.4, "1.25 eV": 12, "1.5 eV": 16, "2 eV": 14, "3 eV": 11, "5 eV": 4.7}, "colour_CIELAB": {"L*": 71, "a*": 1, "b*": -2, "C*": 2}, "sunlight_absorbed_by_an_opaque_piece_percent": 57, "daylight_through_a_10_nm_film_percent": 31, "width_of_hyperbolic_range_eV": 0.0, "absorption_of_a_small_sphere_in_water_um2_per_um3": {"400 to 700 nm": 16, "700 to 1350 nm": 5.2}, "mean_interband_ε2_from_800_to_2500_nm": 9.4}, "structure": {"origin_choice": 2, "cell": {"a": 4.587, "c": 6.78}, "sites": [["Sr", "2c", 0.25, 0.25, 0.3138], ["Ru", "2a", 0.75, 0.25, 0], ["Ga", "2c", 0.25, 0.25, 0.8545]], "relaxed_in": "r²SCAN", "starting_structure": "a calculated one from the Open Quantum Materials Database"}, "ground_state": {"method": "r²SCAN", "program": "dft", "energy_above_hull_meV_per_atom": 14, "magnetic_order": "none"}, "notes_on_the_results": {"notes": ["The free electrons' plasma energy is 3.15 eV (3.5 across c and 2.4 along c). The plasmon is given for light polarised across c, where the crystal conducts best. That polarisation's ε₁ first rises through zero at 0.75 eV, but with an ε₂ of 7.5 that is too damped to count as a plasmon. The lowest zero that is sharp, or has little loss, is the plasmon at 11.82 eV. By axis, the lowest plasmons are: none under 8 eV (a zero at 0.75 eV is too damped) across c and 5.71 eV (a zero at 0.58 eV is too damped) along c.", "Up to 8 eV, the mean ε₂ of the transitions between bands has local peaks of 16 at 1.6 eV and 5.4 at 6.4 eV. For light polarised across c, the ε₂ of the transitions between bands first reaches 1 at 0.32 eV. A clear window, in which it stays under 1 just above the plasmon, is looked for only where the plasmon lies under 5 eV.", "Between 0.5 and 5 eV, a small sphere of it in water absorbs with its most prominent peak at 4.43 eV, where its cross-section for each volume is 76 μm² per μm³ and ε is −1.4 + 4.2i for the polarisation that absorbs most. The sphere's plasmon needs ε₁ near −3.5 and a small ε₂.", "From 3.09 eV to 4.83 eV, ε₁ is negative for one polarisation and positive for another, and that is the widest of several such stretches. But to count as hyperbolic it has to be larger in size than ε₂ in both, and no such range is 0.05 eV wide. Within that stretch it comes nearest at 3.56 eV, where ε is −3.9 + 9.2i across c and 2.0 + 7.4i along c."]}, "run_times": {"this_property": ["r²SCAN single point with independent-particle optics (6 atoms, 392 k-points, 196-point k-mesh for the optics, 101 bands, k·p interpolation between the k-points): 60 s on 4 vCPUs (AMD EPYC)."]}}